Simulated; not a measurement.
{"formula": "AgGaTe2", "space_group": "I-42d", "property": "a first look at the phonon spectrum and its stability", "method": {"name": "harmonic phonons in a learned potential, starting from the crystal as relaxed in r²SCAN+rVV10", "program": "the learned potential PET-OMAD", "settings": {"potential": "PET-OMAD"}, "run_in": "PET-OMAD", "by_quantity": ["standard entropy: PET-OMAD, harmonic, on a structure that the potential relaxed and DFT didn't, at 298 K", "heat capacity: PET-OMAD, harmonic, at constant volume, on a structure that the potential relaxed and DFT didn't, at 298 K", "highest phonon at Γ without LO–TO splitting: PET-OMAD, harmonic, on a structure that the potential relaxed and DFT didn't"], "in_general": "The potential, and not DFT, relaxes the crystal. Force constants come from moving each atom in a supercell. A potential has no electric fields or spins, so the LO–TO splitting is missing. In PET-MAD, 14 of 217 non-magnetic crystals known at room temperature have imaginary modes, and nine in ten of the stable ones' entropies lie within 8% of measured ones (CRC Handbook; Robie and Hemingway, 1995). The potential gives the forces, and no DFT is run. Our own scripts relax the crystal, and find the force constants and frequencies at the calculated wavevectors. phonopy interpolates, and the scripts sum over its modes."}, "notes": ["Dispersion: every mode's frequency in cm⁻¹ along three lines from Γ, in the reciprocal axes of the conventional cell, up to the wave that doubles the primitive cell. A point with * is interpolated."], "structure": {"cell": {"a": 6.327, "c": 12.05}, "sites": [["Ag", "4a", 0, 0, 0], ["Ga", "4b", 0, 0, 0.5], ["Te", "8d", 0.2684, 0.25, 0.125]], "relaxed_in": "r²SCAN+rVV10", "starting_structure": "a measured one from the Crystallography Open Database"}, "values": {"has_no_imaginary_phonon_by_a_learned_potential": true, "lowest_optical_phonon_at_Γ_(negative_if_imaginary)_by_a_learned_potential_in_cm⁻¹": 32, "highest_phonon_at_Γ_without_the_LO_shift_by_a_learned_potential_in_cm⁻¹": 199, "lowest_phonon_among_the_waves_that_double_the_cell_(negative_if_imaginary)_by_a_learned_potential_in_cm⁻¹": 31, "most_imaginary_phonon_(negative_or_0_if_there_is_none)_by_a_learned_potential_in_cm⁻¹": 0, "top_of_the_phonon_spectrum_by_a_learned_potential_in_cm⁻¹": 210, "mean_phonon_frequency_by_a_learned_potential_in_cm⁻¹": 116, "ratio_of_the_lowest_phonon_gap's_upper_edge_to_its_lower_(1_if_there_is_no_gap)_by_a_learned_potential": 1.28, "zero-point_energy_by_a_learned_potential_in_meV_per_atom": 21.5, "vibrational_entropy_at_298_K_by_a_learned_potential_in_J/(K·mol_of_atoms)": 44.4, "harmonic_heat_capacity_at_298_K_by_a_learned_potential_in_J/(K·mol_of_atoms)": 24.1}, "notes_on_the_results": {"notes": ["Harmonic phonons in the learned potential PET-OMAD, which learned PBEsol, from moving each atom in a supercell at least 17 Å across. The potential itself relaxed the crystal, to 30.00 Å³ per atom, and every value here is for that structure, which DFT didn't relax. The potential has no electric fields, so a polar insulator's LO–TO splitting is missing, and the top of its spectrum may be too low.", "Stability: no mode is imaginary at the wavevectors that were calculated, and the interpolation finds none between them, though it can miss a weak instability to a uniform strain.", "At Γ the optical modes are at 32 (×2), 54, 56, 63 (×2), 120 (×2), 124, 126, 133, 135, 143, 144 (×2), 191 (×2), 194, 197 and 199 (×2) cm⁻¹. The whole spectrum's top is 210 cm⁻¹.", "On the zone's boundary, where a wave doubles the cell, the lowest mode at each point is 31 cm⁻¹ at q = (1/2, 1/2, 0), 32 cm⁻¹ at q = (0, 0, 1) and 32 cm⁻¹ at q = (1/2, 0, 1/2). The softest has 48% of its kinetic energy on Te and 46% on Ag. Ag moves furthest. Here q is in the reciprocal axes of the conventional cell.", "Branches, with each element's share of their kinetic energy: 18 from 0 to 148 cm⁻¹ (56% Te, 33% Ag, 11% Ga); 6 from 190 to 210 cm⁻¹ (67% Ga, 33% Te). The gap between them is 42 cm⁻¹ wide, and the frequency of its upper edge is 1.28 times that of its lower edge.", "The mean frequency is 116 cm⁻¹. By element it is 87 for Ag, 155 for Ga and 110 for Te. At 298 K the root-mean-square displacement along one axis, averaged over all directions, is 0.159 Å for Ag, 0.125 Å for Ga and 0.125 Å for Te.", "The zero-point energy is 21.5 meV per atom, and the vibrational free energy, with it, is −58 meV per atom at 298 K, −226 at 600 K and −510 at 1000 K. At 298 K the entropy is 44.4 and the heat capacity at constant volume 24.1 J/(K·mol of atoms), which is 97% of 3R. These leave out anharmonicity, thermal expansion and any part of the electrons or spins.", "Along (ζ, 0, 0), ζ = 0: 0 (×3), 32 (×2), 54, 56, 63 (×2), 120 (×2), 124, 126, 133, 135, 143, 144 (×2), 191 (×2), 194, 197, 199 (×2); ζ = 1/4*: 22, 25, 35, 37, 41, 53, 56, 63, 63, 109, 113, 127, 127, 134, 136, 142, 144, 146, 191, 193, 194, 195, 201, 205; ζ = 1/2: 34, 35, 35, 42, 53, 53, 59, 62, 81, 98, 103, 120, 123, 135, 139, 143, 144, 148, 190, 192, 193, 200, 201, 210; ζ = 3/4*: 33, 36, 39, 44, 45, 50, 52, 54, 89, 90, 110, 121, 128, 136, 140, 140, 144, 147, 190, 192, 198, 200, 205, 208; ζ = 1: 32 (×2), 39 (×2), 46 (×2), 49 (×2), 85 (×2), 123 (×2), 136 (×2), 139 (×2), 142 (×2), 190 (×2), 202 (×2), 207 (×2).", "Along (ζ, ζ, 0), ζ = 0: as above; ζ = 1/8*: 12, 17, 31, 34, 36, 53, 56, 62, 64, 112, 115, 128, 130, 131, 135, 142, 145, 145, 191, 192, 194, 196, 200, 203; ζ = 1/4: 24, 30, 34, 36, 49, 54, 57, 63, 65, 106, 111, 123, 129, 135, 138, 140, 145, 146, 191, 193, 195, 195, 201, 209; ζ = 3/8*: 32, 33, 34, 36, 44, 45, 53, 62, 84, 107, 112, 116, 130, 138, 141, 142, 143, 145, 192, 192, 196, 198, 201, 207; ζ = 1/2: 31 (×2), 35 (×2), 39 (×2), 58 (×2), 100 (×2), 114 (×2), 135 (×2), 142 (×2), 144 (×2), 192 (×2), 199 (×2), 202 (×2).", "Along (0, 0, ζ), ζ = 0: as above; ζ = 1/4*: 13 (×2), 22, 32 (×2), 54, 55, 61 (×2), 121 (×2), 123, 127, 127, 139, 144 (×2), 144, 191 (×2), 197, 198, 200 (×2); ζ = 1/2: 24 (×2), 33 (×2), 40, 52, 54, 57 (×2), 115, 122 (×2), 128, 130, 141, 143 (×2), 144, 190 (×2), 199, 203 (×2), 204; ζ = 3/4*: 30 (×2), 36 (×2), 46, 48, 52 (×2), 66, 102, 123 (×2), 132, 134, 140, 141, 143 (×2), 190 (×2), 199, 206, 206 (×2); ζ = 1: 32 (×2), 39 (×2), 46 (×2), 49 (×2), 85 (×2), 123 (×2), 136 (×2), 139 (×2), 142 (×2), 190 (×2), 202 (×2), 207 (×2)."]}, "run_times": {"this_calculation": ["The learned potential PET-OMAD, relaxation, and finite-displacement phonons in a supercell (256 atoms, 48 displacements): 24 s on 4 vCPUs (Intel Xeon).", "phonopy, phonon spectrum and thermal properties from given force constants (8 atoms): 1 s on 4 vCPUs (AMD EPYC).", "phonopy, phonon dispersion from given force constants (8 atoms): 1 s on 4 vCPUs (AMD EPYC).", "Together these used 1.7 vCPU-minutes."]}}